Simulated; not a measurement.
{"series": "Monolayers with Bi on the site of an anion", "what_changes": "the host", "about": "These values are gathered from the members' own records, and the series may have further members that aren't given here. A pair of members is compared in the methods that have both. The methods disagree on it if two put it in opposite orders, each by more than any stated margin, and it's otherwise too close to tell if one is within that margin. Signs are counted likewise. A percentage is null where the mean size is within the margin. Agreement between methods doesn't show that they're right.", "quantities": [{"quantity": "the neutral defect's formation energy, with every element from its own phase, in eV", "methods_and_checks": ["Plane-wave DFT, of single defects or pairs in free-standing monolayers, in cells of 72 to 252 sites at Γ, with no spin–orbit coupling. Each charge's lowest shape and spin was searched for, and charged cells are corrected to a lone defect. HSE06, r²SCAN+rVV10 and rev-vdW-DF2 are relaxed on their own lattices. The screened hybrid, whose exact exchange follows the sheet's screening, is a single point on HSE06's structure. X_Y is X on a site of Y, v a vacancy, ad an adatom and i an interstitial. The levels missed their lab check, by about 15% of the gap against 12 that were measured on substrates, and ordered those no better than chance. HSE06's type of doping was right in 24 of 26 cases. No formation energy was checked against a measurement."], "members": [{"member": "Bi_S in MoS₂", "HSE06": 2.59, "r²SCAN+rVV10": 2.6, "rev-vdW-DF2": 2.51}, {"member": "Bi_S in WS₂", "HSE06": 3.05, "r²SCAN+rVV10": 3.04, "rev-vdW-DF2": 2.91}, {"member": "Bi_Se in WSe₂", "HSE06": 2.67, "r²SCAN+rVV10": 2.61, "rev-vdW-DF2": 2.44}, {"member": "Bi_Se in MoSe₂", "HSE06": 2.33, "r²SCAN+rVV10": 2.3, "rev-vdW-DF2": 2.17}, {"member": "Bi_Te in MoTe₂", "HSE06": 1.59, "r²SCAN+rVV10": 1.54, "rev-vdW-DF2": 1.45}, {"member": "Bi_N in h-BN", "note": "The defect bends or strains the whole cell, so its energies depend on the cell's size, and a substrate would change them.", "HSE06": 7.0, "r²SCAN+rVV10": 7.14, "rev-vdW-DF2": 6.87}, {"member": "Bi_Se in InSe", "HSE06": 2.44, "r²SCAN+rVV10": 2.48, "rev-vdW-DF2": 2.2}, {"member": "Bi_S in HfS₂", "HSE06": 3.68, "r²SCAN+rVV10": 3.71, "rev-vdW-DF2": 3.47}, {"member": "Bi_S in ZrS₂", "HSE06": 3.43, "r²SCAN+rVV10": 3.44, "rev-vdW-DF2": 3.19}, {"member": "Bi_Se in HfSe₂", "HSE06": 3.26, "r²SCAN+rVV10": 3.22, "rev-vdW-DF2": 2.9}, {"member": "Bi_Se in ZrSe₂", "HSE06": 3.06, "r²SCAN+rVV10": 3.02, "rev-vdW-DF2": 2.64}, {"member": "Bi_Se in PtSe₂", "HSE06": 1.28, "r²SCAN+rVV10": 1.2, "rev-vdW-DF2": 1.06}, {"member": "Bi_S in PtS₂", "HSE06": 1.47, "r²SCAN+rVV10": 1.41, "rev-vdW-DF2": 1.31}, {"member": "Bi_S in SnS₂", "HSE06": 2.35, "r²SCAN+rVV10": 2.39, "rev-vdW-DF2": 2.08}, {"member": "Bi_Se in SnSe₂", "note": "A carrier spreads over the cell, so this value depends on the cell's size. In r²SCAN+rVV10 it moves by +0.24 eV from Γ to the zone's boundary.", "HSE06": 1.6, "r²SCAN+rVV10": 1.66, "rev-vdW-DF2": 0.83}, {"member": "Bi_Se in PdSe₂", "HSE06": 1.21, "r²SCAN+rVV10": 1.09, "rev-vdW-DF2": 0.98}, {"member": "Bi_Se in GaSe", "HSE06": 2.74, "r²SCAN+rVV10": 2.73, "rev-vdW-DF2": 2.42}, {"member": "Bi_S in GaS", "HSE06": 3.08, "r²SCAN+rVV10": 3.11, "rev-vdW-DF2": 2.81}, {"member": "Bi_Te in GaTe", "HSE06": 1.83, "r²SCAN+rVV10": 1.78, "rev-vdW-DF2": 1.59}, {"member": "Bi_O in SnO", "note": "At the charge 0 the same atoms were 0.3 eV lower as another defect, in HSE06, which isn't counted.", "HSE06": 5.31, "r²SCAN+rVV10": 5.83, "rev-vdW-DF2": 5.47}, {"member": "Bi_S in SnS", "HSE06": 2.25, "r²SCAN+rVV10": 2.38, "rev-vdW-DF2": 2.25}, {"member": "Bi_Se in SnSe", "note": "In rev-vdW-DF2 a carrier spreads over the cell, unlike in HSE06.", "HSE06": 1.95, "r²SCAN+rVV10": 1.96, "rev-vdW-DF2": 1.72}, {"member": "Bi_S in GeS", "HSE06": 2.24, "r²SCAN+rVV10": 2.28, "rev-vdW-DF2": 2.09}, {"member": "Bi_Se in GeSe", "note": "In rev-vdW-DF2 a carrier spreads over the cell, unlike in HSE06.", "HSE06": 1.88, "r²SCAN+rVV10": 1.83, "rev-vdW-DF2": 1.55}, {"member": "Bi_S in MoSSe", "HSE06": 2.5, "r²SCAN+rVV10": 2.53, "rev-vdW-DF2": 2.43}, {"member": "Bi_Te in WTe₂", "HSE06": 1.76, "r²SCAN+rVV10": 1.66, "rev-vdW-DF2": 1.56}, {"member": "Bi_S in PdS₂", "HSE06": 1.42, "r²SCAN+rVV10": 1.29, "rev-vdW-DF2": 1.18}, {"member": "Bi_Cl in BiOCl", "HSE06": 4.01, "r²SCAN+rVV10": 4.33, "rev-vdW-DF2": 4.21}, {"member": "Bi_O in BiOCl", "note": "At the charge 0 the same atoms were 1.3 eV lower as another defect, in HSE06, which isn't counted.", "HSE06": 7.12, "r²SCAN+rVV10": 7.81, "rev-vdW-DF2": 7.34}], "agreement": {"margin": 0.1, "all methods": {"on_each_member's_sign": {"agree": 29, "disagree": 0}, "on_each_pair's_order": {"agree": 371, "disagree": 5, "too_close_to_tell": 30}}, "r²SCAN+rVV10 against HSE06": {"on_each_member's_sign": {"agree": 29, "disagree": 0}, "on_each_pair's_order": {"agree": 383, "disagree": 0, "too_close_to_tell": 23}, "mean_difference": 0.0438, "mean_absolute_difference_as_percent_of_the_mean_size": 3.6, "mean_absolute_difference_in_changes_between_members_as_percent_of_their_mean_size": 10.8}, "rev-vdW-DF2 against HSE06": {"on_each_member's_sign": {"agree": 29, "disagree": 0}, "on_each_pair's_order": {"agree": 373, "disagree": 4, "too_close_to_tell": 29}, "mean_difference": -0.189, "mean_absolute_difference_as_percent_of_the_mean_size": 8.2, "mean_absolute_difference_in_changes_between_members_as_percent_of_their_mean_size": 12.9}}}, {"quantity": "the (+1/0) level, in eV above the middle of each method's own gap", "methods_and_checks": ["Plane-wave DFT, of single defects or pairs in free-standing monolayers, in cells of 72 to 252 sites at Γ, with no spin–orbit coupling. Each charge's lowest shape and spin was searched for, and charged cells are corrected to a lone defect. HSE06, r²SCAN+rVV10 and rev-vdW-DF2 are relaxed on their own lattices. The screened hybrid, whose exact exchange follows the sheet's screening, is a single point on HSE06's structure. X_Y is X on a site of Y, v a vacancy, ad an adatom and i an interstitial. The levels missed their lab check, by about 15% of the gap against 12 that were measured on substrates, and ordered those no better than chance. HSE06's type of doping was right in 24 of 26 cases. No formation energy was checked against a measurement."], "members": [{"member": "Bi_S in MoS₂", "note": "HSE06's gap is 2.22 eV.", "HSE06": -0.94, "screened hybrid": -0.89, "r²SCAN+rVV10": -0.92, "rev-vdW-DF2": -0.94}, {"member": "Bi_S in WS₂", "note": "HSE06's gap is 2.36 eV.", "HSE06": -1.13, "screened hybrid": -1.09, "r²SCAN+rVV10": -1.08, "rev-vdW-DF2": -1.08}, {"member": "Bi_Se in WSe₂", "note": "HSE06's gap is 2.08 eV.", "HSE06": -1.13, "screened hybrid": -1.08, "r²SCAN+rVV10": -1.04, "rev-vdW-DF2": -1.02}, {"member": "Bi_Se in MoSe₂", "note": "HSE06's gap is 1.98 eV.", "HSE06": -0.95, "screened hybrid": -0.9, "r²SCAN+rVV10": -0.91, "rev-vdW-DF2": -0.92}, {"member": "Bi_Te in MoTe₂", "note": "HSE06's gap is 1.57 eV.", "HSE06": -0.8, "screened hybrid": -0.74, "r²SCAN+rVV10": -0.74, "rev-vdW-DF2": -0.74}, {"member": "Bi_N in h-BN", "note": "HSE06's gap is 5.67 eV.", "HSE06": -2.48, "screened hybrid": -2.3, "r²SCAN+rVV10": -2.65, "rev-vdW-DF2": -2.42}, {"member": "Bi_Se in InSe", "note": "HSE06's gap is 2.27 eV. At the charge +1, r²SCAN+rVV10 has another shape or spin than HSE06, and rev-vdW-DF2 starts from that.", "HSE06": -0.96, "screened hybrid": -1.15, "r²SCAN+rVV10": -1.04, "rev-vdW-DF2": -0.72}, {"member": "Bi_S in HfS₂", "note": "HSE06's gap is 2.18 eV.", "HSE06": 0.3, "screened hybrid": 0.28, "r²SCAN+rVV10": 0.24, "rev-vdW-DF2": 0.16}, {"member": "Bi_S in ZrS₂", "note": "HSE06's gap is 2.05 eV.", "HSE06": 0.39, "screened hybrid": 0.37, "r²SCAN+rVV10": 0.32, "rev-vdW-DF2": 0.23}, {"member": "Bi_Se in HfSe₂", "note": "HSE06's gap is 1.36 eV.", "HSE06": 0.02, "screened hybrid": 0.0, "r²SCAN+rVV10": 0.01, "rev-vdW-DF2": -0.02}, {"member": "Bi_Se in ZrSe₂", "note": "HSE06's gap is 1.21 eV. The defect overlaps its images, so this value depends on the cell's size. In r²SCAN+rVV10 it moves by -0.14 eV from Γ to the zone's boundary.", "HSE06": 0.12, "screened hybrid": 0.11, "r²SCAN+rVV10": 0.11, "rev-vdW-DF2": 0.03}, {"member": "Bi_Se in PtSe₂", "note": "HSE06's gap is 1.98 eV.", "HSE06": -0.81, "screened hybrid": -0.73, "r²SCAN+rVV10": -0.71, "rev-vdW-DF2": -0.65}, {"member": "Bi_S in PtS₂", "note": "HSE06's gap is 2.69 eV.", "HSE06": -0.88, "screened hybrid": -0.84, "r²SCAN+rVV10": -0.8, "rev-vdW-DF2": -0.76}, {"member": "Bi_S in SnS₂", "note": "HSE06's gap is 2.52 eV.", "HSE06": 0.4, "screened hybrid": 0.22, "r²SCAN+rVV10": 0.17, "rev-vdW-DF2": 0.51}, {"member": "Bi_Se in SnSe₂", "note": "HSE06's gap is 1.52 eV. A carrier spreads over the cell, so this is a shallow, band-like level whose depth is mostly set by the cell's size, above all in the screened hybrid. In r²SCAN+rVV10 it moves by +0.14 eV from Γ to the zone's boundary.", "HSE06": 0.41, "screened hybrid": 0.44, "r²SCAN+rVV10": 0.23, "rev-vdW-DF2": 0.05}, {"member": "Bi_Se in PdSe₂", "note": "HSE06's gap is 2.21 eV.", "HSE06": -1.2, "screened hybrid": -1.19, "r²SCAN+rVV10": -1.09, "rev-vdW-DF2": -0.98}, {"member": "Bi_Se in GaSe", "note": "HSE06's gap is 2.85 eV. At the charge +1, r²SCAN+rVV10 has another shape or spin than HSE06, and rev-vdW-DF2 starts from that.", "HSE06": -1.28, "screened hybrid": -1.49, "r²SCAN+rVV10": -1.36, "rev-vdW-DF2": -1.07}, {"member": "Bi_S in GaS", "note": "HSE06's gap is 3.24 eV. At the charge +1, r²SCAN+rVV10 has another shape or spin than HSE06, and rev-vdW-DF2 starts from that.", "HSE06": -1.28, "screened hybrid": -1.45, "r²SCAN+rVV10": -1.33, "rev-vdW-DF2": -1.26}, {"member": "Bi_Te in GaTe", "note": "HSE06's gap is 2.17 eV.", "HSE06": -1.1, "screened hybrid": -1.13, "r²SCAN+rVV10": -1.07, "rev-vdW-DF2": -0.88}, {"member": "Bi_O in SnO", "note": "HSE06's gap is 3.99 eV. At the charge 0 the same atoms were 0.3 eV lower as another defect, in HSE06, which isn't counted.", "HSE06": -0.94, "screened hybrid": -1.14, "r²SCAN+rVV10": -0.94, "rev-vdW-DF2": -0.75}, {"member": "Bi_S in SnS", "note": "HSE06's gap is 2.23 eV.", "HSE06": -0.3, "screened hybrid": -0.41, "r²SCAN+rVV10": -0.46, "rev-vdW-DF2": -0.36}, {"member": "Bi_Se in SnSe", "note": "HSE06's gap is 1.60 eV. At the charge +1, r²SCAN+rVV10 has another shape or spin than HSE06, and rev-vdW-DF2 starts from that.", "HSE06": -0.42, "screened hybrid": -0.49, "r²SCAN+rVV10": -0.5}, {"member": "Bi_S in GeS", "note": "HSE06's gap is 2.46 eV.", "HSE06": -0.78, "screened hybrid": -0.92, "r²SCAN+rVV10": -0.86, "rev-vdW-DF2": -0.65}, {"member": "Bi_Se in GeSe", "note": "HSE06's gap is 1.91 eV. The defect overlaps its images, so this value depends on the cell's size. In r²SCAN+rVV10 it moves by -0.14 eV from Γ to the zone's boundary.", "HSE06": -0.75, "screened hybrid": -0.84, "r²SCAN+rVV10": -0.72}, {"member": "Bi_S in MoSSe", "note": "HSE06's gap is 2.10 eV.", "HSE06": -0.9, "screened hybrid": -0.85, "r²SCAN+rVV10": -0.87, "rev-vdW-DF2": -0.88}, {"member": "Bi_Te in WTe₂", "note": "HSE06's gap is 1.53 eV.", "HSE06": -0.85, "screened hybrid": -0.81, "r²SCAN+rVV10": -0.77, "rev-vdW-DF2": -0.72}, {"member": "Bi_S in PdS₂", "note": "HSE06's gap is 2.19 eV.", "HSE06": -1.3, "screened hybrid": -1.24, "r²SCAN+rVV10": -1.08, "rev-vdW-DF2": -0.98}, {"member": "Bi_Cl in BiOCl", "note": "HSE06's gap is 3.77 eV.", "HSE06": 0.43, "screened hybrid": 0.49, "r²SCAN+rVV10": 0.28, "rev-vdW-DF2": 0.2}, {"member": "Bi_O in BiOCl", "note": "HSE06's gap is 3.77 eV. At the charge +1 the same atoms were 1.8 eV lower as another defect, in HSE06, which isn't counted. At the charge 0 the same atoms were 1.3 eV lower as another defect, in HSE06, which isn't counted. In HSE06 the charge 0 is never the lowest (negative U).", "HSE06": 0.56, "screened hybrid": 0.5, "r²SCAN+rVV10": 0.46, "rev-vdW-DF2": 0.65}], "agreement": {"margin": 0.1, "all methods": {"on_each_member's_sign": {"agree": 26, "disagree": 0, "too_close_to_tell": 3}, "on_each_pair's_order": {"agree": 302, "disagree": 10, "too_close_to_tell": 94}}, "screened hybrid against HSE06": {"on_each_member's_sign": {"agree": 28, "disagree": 0, "too_close_to_tell": 1}, "on_each_pair's_order": {"agree": 330, "disagree": 0, "too_close_to_tell": 76}, "mean_difference": -0.0248, "mean_absolute_difference_as_percent_of_the_mean_size": 9.7, "mean_absolute_difference_in_changes_between_members_as_percent_of_their_mean_size": 14.4}, "r²SCAN+rVV10 against HSE06": {"on_each_member's_sign": {"agree": 28, "disagree": 0, "too_close_to_tell": 1}, "on_each_pair's_order": {"agree": 332, "disagree": 0, "too_close_to_tell": 74}, "mean_difference": -0.0197, "mean_absolute_difference_as_percent_of_the_mean_size": 10.3, "mean_absolute_difference_in_changes_between_members_as_percent_of_their_mean_size": 15.2}, "rev-vdW-DF2 against HSE06": {"on_each_member's_sign": {"agree": 24, "disagree": 0, "too_close_to_tell": 3}, "on_each_pair's_order": {"agree": 272, "disagree": 1, "too_close_to_tell": 78}, "mean_difference": 0.0522, "mean_absolute_difference_as_percent_of_the_mean_size": 15.8, "mean_absolute_difference_in_changes_between_members_as_percent_of_their_mean_size": 21.5}}}, {"quantity": "the (0/-1) level, in eV above the middle of each method's own gap", "methods_and_checks": ["Plane-wave DFT, of single defects or pairs in free-standing monolayers, in cells of 72 to 252 sites at Γ, with no spin–orbit coupling. Each charge's lowest shape and spin was searched for, and charged cells are corrected to a lone defect. HSE06, r²SCAN+rVV10 and rev-vdW-DF2 are relaxed on their own lattices. The screened hybrid, whose exact exchange follows the sheet's screening, is a single point on HSE06's structure. X_Y is X on a site of Y, v a vacancy, ad an adatom and i an interstitial. The levels missed their lab check, by about 15% of the gap against 12 that were measured on substrates, and ordered those no better than chance. HSE06's type of doping was right in 24 of 26 cases. No formation energy was checked against a measurement."], "members": [{"member": "Bi_S in MoS₂", "note": "HSE06's gap is 2.22 eV.", "HSE06": -0.01, "screened hybrid": 0.04, "r²SCAN+rVV10": 0.0, "rev-vdW-DF2": -0.01}, {"member": "Bi_S in WS₂", "note": "HSE06's gap is 2.36 eV.", "HSE06": -0.12, "screened hybrid": -0.08, "r²SCAN+rVV10": -0.08, "rev-vdW-DF2": -0.09}, {"member": "Bi_Se in WSe₂", "note": "HSE06's gap is 2.08 eV.", "HSE06": -0.25, "screened hybrid": -0.2, "r²SCAN+rVV10": -0.19, "rev-vdW-DF2": -0.18}, {"member": "Bi_Se in MoSe₂", "note": "HSE06's gap is 1.98 eV.", "HSE06": -0.15, "screened hybrid": -0.09, "r²SCAN+rVV10": -0.11, "rev-vdW-DF2": -0.12}, {"member": "Bi_Te in MoTe₂", "note": "HSE06's gap is 1.57 eV.", "HSE06": -0.18, "screened hybrid": -0.13, "r²SCAN+rVV10": -0.14, "rev-vdW-DF2": -0.13}, {"member": "Bi_N in h-BN", "note": "HSE06's gap is 5.67 eV.", "HSE06": 2.59, "screened hybrid": 2.83, "r²SCAN+rVV10": 2.19, "rev-vdW-DF2": 2.24}, {"member": "Bi_Se in InSe", "note": "HSE06's gap is 2.27 eV.", "HSE06": -0.16, "screened hybrid": -0.13, "r²SCAN+rVV10": -0.2, "rev-vdW-DF2": -0.07}, {"member": "Bi_S in HfS₂", "note": "HSE06's gap is 2.18 eV.", "HSE06": 0.63, "screened hybrid": 0.61, "r²SCAN+rVV10": 0.58, "rev-vdW-DF2": 0.5}, {"member": "Bi_S in ZrS₂", "note": "HSE06's gap is 2.05 eV.", "HSE06": 0.64, "screened hybrid": 0.6, "r²SCAN+rVV10": 0.58, "rev-vdW-DF2": 0.51}, {"member": "Bi_Se in HfSe₂", "note": "HSE06's gap is 1.36 eV.", "HSE06": 0.25, "screened hybrid": 0.22, "r²SCAN+rVV10": 0.24, "rev-vdW-DF2": 0.24}, {"member": "Bi_Se in ZrSe₂", "note": "HSE06's gap is 1.21 eV.", "HSE06": 0.26, "screened hybrid": 0.25, "r²SCAN+rVV10": 0.26, "rev-vdW-DF2": 0.31}, {"member": "Bi_Se in PtSe₂", "note": "HSE06's gap is 1.98 eV.", "HSE06": -0.08, "screened hybrid": 0.02, "r²SCAN+rVV10": 0.06, "rev-vdW-DF2": 0.13}, {"member": "Bi_S in PtS₂", "note": "HSE06's gap is 2.69 eV.", "HSE06": -0.01, "screened hybrid": 0.04, "r²SCAN+rVV10": 0.11, "rev-vdW-DF2": 0.14}, {"member": "Bi_S in SnS₂", "note": "HSE06's gap is 2.52 eV.", "HSE06": 0.42, "screened hybrid": 0.43, "r²SCAN+rVV10": 0.43, "rev-vdW-DF2": 0.4}, {"member": "Bi_Se in SnSe₂", "note": "HSE06's gap is 1.52 eV. A carrier spreads over the cell at one of the two charges, so this value depends on the cell's size. In r²SCAN+rVV10 it moves by -0.12 eV from Γ to the zone's boundary.", "HSE06": 0.68, "screened hybrid": 0.64, "r²SCAN+rVV10": 0.67, "rev-vdW-DF2": 0.58}, {"member": "Bi_Se in PdSe₂", "note": "HSE06's gap is 2.21 eV.", "HSE06": 0.0, "screened hybrid": 0.0, "r²SCAN+rVV10": -0.01, "rev-vdW-DF2": 0.01}, {"member": "Bi_Se in GaSe", "note": "HSE06's gap is 2.85 eV.", "HSE06": -0.41, "screened hybrid": -0.39, "r²SCAN+rVV10": -0.46, "rev-vdW-DF2": -0.23}, {"member": "Bi_S in GaS", "note": "HSE06's gap is 3.24 eV.", "HSE06": -0.34, "screened hybrid": -0.36, "r²SCAN+rVV10": -0.32, "rev-vdW-DF2": -0.3}, {"member": "Bi_Te in GaTe", "note": "HSE06's gap is 2.17 eV.", "HSE06": -0.3, "screened hybrid": -0.27, "r²SCAN+rVV10": -0.28, "rev-vdW-DF2": -0.19}, {"member": "Bi_O in SnO", "note": "HSE06's gap is 3.99 eV. At the charge 0 the same atoms were 0.3 eV lower as another defect, in HSE06, which isn't counted.", "HSE06": -0.54, "screened hybrid": -0.56, "r²SCAN+rVV10": -0.49, "rev-vdW-DF2": -0.42}, {"member": "Bi_S in SnS", "note": "HSE06's gap is 2.23 eV.", "HSE06": -0.05, "screened hybrid": -0.07, "r²SCAN+rVV10": -0.1, "rev-vdW-DF2": -0.06}, {"member": "Bi_Se in SnSe", "note": "HSE06's gap is 1.60 eV. In rev-vdW-DF2 a carrier spreads over the cell, unlike in HSE06.", "HSE06": -0.19, "screened hybrid": -0.22, "r²SCAN+rVV10": -0.16, "rev-vdW-DF2": -0.11}, {"member": "Bi_S in GeS", "note": "HSE06's gap is 2.46 eV.", "HSE06": 0.02, "screened hybrid": 0.02, "r²SCAN+rVV10": 0.02, "rev-vdW-DF2": 0.06}, {"member": "Bi_Se in GeSe", "note": "HSE06's gap is 1.91 eV. In rev-vdW-DF2 a carrier spreads over the cell, unlike in HSE06.", "HSE06": -0.11, "screened hybrid": -0.13, "r²SCAN+rVV10": -0.05, "rev-vdW-DF2": -0.07}, {"member": "Bi_S in MoSSe", "note": "HSE06's gap is 2.10 eV.", "HSE06": -0.03, "screened hybrid": 0.02, "r²SCAN+rVV10": -0.01, "rev-vdW-DF2": -0.01}, {"member": "Bi_Te in WTe₂", "note": "HSE06's gap is 1.53 eV. In r²SCAN+rVV10 with spin–orbit coupling a carrier spreads over the cell, unlike in HSE06.", "HSE06": -0.24, "screened hybrid": -0.2, "r²SCAN+rVV10": -0.17, "rev-vdW-DF2": -0.15}, {"member": "Bi_S in PdS₂", "note": "HSE06's gap is 2.19 eV.", "HSE06": 0.02, "screened hybrid": 0.04, "r²SCAN+rVV10": 0.04, "rev-vdW-DF2": 0.04}, {"member": "Bi_Cl in BiOCl", "note": "HSE06's gap is 3.77 eV.", "HSE06": 0.6, "screened hybrid": 0.68, "r²SCAN+rVV10": 0.57, "rev-vdW-DF2": 0.58}, {"member": "Bi_O in BiOCl", "note": "HSE06's gap is 3.77 eV. At the charge 0 the same atoms were 1.3 eV lower as another defect, in HSE06, which isn't counted. In HSE06 the charge 0 is never the lowest (negative U).", "HSE06": 0.3, "screened hybrid": 0.32, "r²SCAN+rVV10": 0.28, "rev-vdW-DF2": 0.4}], "agreement": {"margin": 0.1, "all methods": {"on_each_member's_sign": {"agree": 17, "disagree": 0, "too_close_to_tell": 12}, "on_each_pair's_order": {"agree": 290, "disagree": 0, "too_close_to_tell": 116}}, "screened hybrid against HSE06": {"on_each_member's_sign": {"agree": 19, "disagree": 0, "too_close_to_tell": 10}, "on_each_pair's_order": {"agree": 319, "disagree": 0, "too_close_to_tell": 87}, "mean_difference": 0.0238, "mean_absolute_difference_as_percent_of_the_mean_size": 12.4, "mean_absolute_difference_in_changes_between_members_as_percent_of_their_mean_size": 10.8}, "r²SCAN+rVV10 against HSE06": {"on_each_member's_sign": {"agree": 19, "disagree": 0, "too_close_to_tell": 10}, "on_each_pair's_order": {"agree": 311, "disagree": 0, "too_close_to_tell": 95}, "mean_difference": 0.00069, "mean_absolute_difference_as_percent_of_the_mean_size": 15.4, "mean_absolute_difference_in_changes_between_members_as_percent_of_their_mean_size": 15.3}, "rev-vdW-DF2 against HSE06": {"on_each_member's_sign": {"agree": 18, "disagree": 0, "too_close_to_tell": 11}, "on_each_pair's_order": {"agree": 299, "disagree": 0, "too_close_to_tell": 107}, "mean_difference": 0.0262, "mean_absolute_difference_as_percent_of_the_mean_size": 24.0, "mean_absolute_difference_in_changes_between_members_as_percent_of_their_mean_size": 21.3}}}]}